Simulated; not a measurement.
{"formula": "CoMnAlO4", "space_group": "P4_122", "property": "effective masses", "method": {"name": "r²SCAN+U without spin–orbit coupling or phonons, as the bare bands' conductivity masses, averaged over each edge's carriers at 300 K", "program": "The DFT code and BoltzTraP2 26.3.1"}, "notes": ["A carrier's mass is the harmonic mean over directions.", "The distance to the next band is the least at one k-point, among the states within 0.1 eV of the edge.", "The masses are averaged over magnetic domains.", "The moments are held in their order, which a real crystal may have lost at 300 K. Another order, even of nearly the same energy, can halve or double a heavy mass.", "Values are capped at 50 mₑ. A heavier mass is only rough, and the interpolation's noise can make it far too light.", "These masses can depend strongly on the U, and with the same U two codes differed by a quarter in one of our tests. Real carriers in such a crystal may hop as small polarons, which are left out.", "The remaining notes are on the crystal's structure and ground state.", "In our tests on oxides, the gap in r²SCAN with a U missed measured ones by 0.5 eV on average, and was about as often too wide as too narrow.", "r²SCAN+U can choose the wrong magnetic order, or give one to a crystal that really has none."], "caution": "Some of these results are doubtful; see the notes after them.", "values": {"electron_mass_mₑ": 4.8, "electron_masses_by_direction_mₑ": {"in the ab plane": 3.3, "along c": "over 50"}, "electron_density_of_states_mass_mₑ": 5.8, "effective_density_of_conduction_states_at_300_K_per_cm3": 3.5e+20, "distance_to_the_next_conduction_band_of_its_spin_eV": 0.0, "hole_mass_mₑ": 6.0, "hole_masses_by_direction_mₑ": {"in the ab plane": 6.2, "along c": 5.6}, "hole_density_of_states_mass_mₑ": 5.3, "effective_density_of_valence_states_at_300_K_per_cm3": 3.1e+20, "distance_to_the_next_valence_band_of_its_spin_eV": 0.0}, "structure": {"cell": {"a": 5.72, "c": 8.679}, "sites": [["Co", "4a", 0, 0.2435, 0], ["Mn", "4b", 0.5, 0.2416, 0], ["Al", "4c", 0.2589, 0.2589, 0.375], ["O", "8d", 0.0003, 0.2617, 0.7425], ["O", "8d", 0.2618, 0.4867, 0.0047]], "relaxed_in": "r²SCAN+U (U = 2.3 eV on Co and 1.7 eV on Mn)", "starting_structure": "a calculated one from the Open Quantum Materials Database"}, "ground_state": {"method": "r²SCAN+U", "program": "dft", "energy_above_hull_meV_per_atom": 83, "magnetic_order": "antiferromagnetic"}, "notes_on_the_results": {"notes": ["Electrons: 3.28 mₑ in the ab plane and 53 along c, with a harmonic mean of 4.77. Their density-of-states mass, with all bands and valleys, is 5.77 mₑ. At the edge's own wavevector, the next band of its spin lies 0.04 eV higher. Among the states within 0.1 eV of the edge, that vertical distance falls to zero.", "HSE06 puts a band edge in another valley, so the masses may differ from these.", "The gap of these bands, 1.55 eV, is well under HSE06's, 2.72, but HSE06 can overstate the gaps of such compounds, so either may be the nearer.", "The magnetic cell is twice as large as the crystal's primitive cell. That folds the bands, so the next band can be the same one, brought from another wavevector.", "The remaining notes are on the crystal's structure and ground state.", "In rougher runs, whose k-points may differ, another magnetic order lies only 1.5 meV per Co or Mn atom above the one that is given, and has a gap in r²SCAN+U that is about 0.4 eV narrower."], "on_the_method": {"known_error": "We have no test on magnets or on bands as narrow as its electrons' and holes', whose masses depend strongly on the functional and the U, and whose real carriers often hop as small polarons."}}, "run_times": {"this_property": ["r²SCAN+U single point with band energies, 7 runs (56 atoms, 96 k-points, spin-polarised): from 96 s (bands at 26 k-points) to 14 min (bands at 160 k-points) on 16 vCPUs (Intel Xeon), summing to 52 min.", "BoltzTraP2, band interpolation and Boltzmann transport (56 atoms, 28 bands, 182 irreducible k-points): 6 s on 4 vCPUs (Intel Xeon).", "Together these used 14 vCPU-hours."]}}